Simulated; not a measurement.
{"material": "amorphous B₅₈Al₄₂ oxide", "nominal_atomic_percent": {"Al": 16.8, "B": 23.2, "O": 60.0}, "how_its_cells_were_made": "The learned potential PET-MAD-S 1.6 cooled 6 melts of about 100 atoms (starting temperature 3300 to 3700 K) at 92 to 100 K/ps, with its pressure corrected to DFT's, to 45% of their starting temperature, and then to 300 K in a few ps. VASP, in r²SCAN+rVV10 without spin, then relaxed each glass's atoms and volume at 0 K. Springs kept the hot anions from pairing. So fast a quench leaves more disorder than a real glass has, and the composition may really crystallise or unmix.", "cell": "Number 6 of 6. One cell's values scatter about the glass's.", "atoms_in_the_cell": {"Al": 17, "B": 23, "O": 60}, "structure": {"method": "A learned potential's quench, last relaxed in r²SCAN+rVV10 by our DFT code.", "cubic_cell_side_angstrom": 10.514, "positions_angstrom": {"Al": [[1.18, 7.15, 1.19], [3.45, 0.53, 4.78], [10.16, 4.07, 0.16], [8.84, 5.16, 5.56], [6.52, 6.38, 0.01], [8.79, 8.45, 5.57], [8.59, 0.92, 4.1], [7.3, 0.33, 9.04], [4.62, 3.47, 5.92], [8.83, 8.65, 0.32], [4.72, 3.78, 0.67], [10.21, 9.87, 8.4], [3.85, 8.08, 1.83], [4.68, 0.63, 0.68], [2.93, 9.75, 9.02], [1.16, 4.55, 4.39], [1.5, 10.12, 0.64]], "B": [[3.9, 1.16, 7.4], [1.9, 4.03, 6.78], [10.17, 3.82, 7.77], [10.15, 0.34, 1.91], [2.95, 5.34, 2.23], [1.0, 2.05, 4.72], [9.92, 0.67, 5.99], [6.55, 9.14, 6.89], [9.62, 7.16, 7.44], [6.76, 3.92, 3.97], [7.42, 4.18, 1.46], [0.89, 2.38, 2.1], [3.73, 8.08, 4.63], [6.52, 4.58, 7.63], [3.76, 3.29, 8.54], [6.31, 9.6, 1.02], [8.08, 3.25, 8.96], [3.17, 5.86, 5.61], [5.84, 6.91, 7.8], [10.02, 6.72, 3.56], [5.72, 1.71, 3.94], [4.49, 7.41, 9.82], [10.47, 6.57, 9.68]], "O": [[10.46, 6.72, 2.31], [4.09, 1.95, 8.52], [5.91, 3.55, 7.09], [0.49, 5.57, 10.42], [7.48, 9.13, 1.4], [4.13, 5.0, 5.27], [9.2, 10.21, 5.3], [6.32, 4.8, 0.78], [7.11, 8.7, 5.75], [1.75, 0.92, 4.68], [3.69, 9.39, 4.91], [6.13, 10.37, 10.32], [6.92, 1.13, 4.07], [5.76, 8.23, 7.62], [10.01, 1.76, 5.08], [10.19, 9.73, 1.16], [7.99, 7.16, 10.31], [6.39, 5.89, 7.14], [0.01, 7.78, 10.31], [3.81, 4.36, 1.99], [9.38, 3.99, 6.71], [3.98, 4.07, 9.6], [5.22, 2.19, 0.93], [1.18, 9.9, 9.34], [3.24, 3.76, 7.3], [5.05, 9.64, 1.66], [3.12, 0.21, 0.03], [0.78, 3.12, 1.02], [5.04, 7.36, 0.58], [5.69, 3.09, 4.4], [3.24, 7.21, 5.61], [8.87, 6.7, 6.41], [1.48, 3.19, 5.54], [2.15, 5.37, 3.31], [3.48, 10.42, 7.55], [8.6, 4.12, 0.87], [7.4, 4.42, 8.7], [9.86, 8.5, 7.28], [10.07, 6.33, 8.4], [2.15, 8.71, 1.46], [10.1, 5.45, 4.32], [2.79, 6.41, 1.33], [9.15, 0.95, 2.5], [4.12, 7.57, 3.43], [6.78, 10.35, 7.47], [10.3, 0.66, 7.25], [0.99, 3.86, 7.85], [7.38, 4.75, 4.79], [9.46, 7.79, 4.13], [0.94, 0.95, 1.86], [8.77, 9.88, 9.44], [7.18, 3.69, 2.69], [0.86, 2.84, 3.39], [4.1, 1.66, 6.11], [7.64, 2.03, 9.11], [9.54, 3.48, 9.04], [1.89, 5.33, 6.06], [5.32, 6.52, 9.08], [3.49, 8.14, 9.38], [4.54, 1.19, 3.58]]}}, "density": {"method": "The volume that VASP's r²SCAN+rVV10 gave after the learned potential's quench.", "known_error": "It was 4% from the measured density (root mean square) in 45 oxide glasses and dense films.", "g_per_cm3": 2.38}, "thermal_conductivity": {"method": "Calculated by the harmonic theory of Allen and Feldman, in r²SCAN+rVV10 without spin, by our plane-wave PAW DFT code. That relaxed the cell's atoms again at its volume, to 0.003 eV/Å, and found its force constants by perturbation theory, at 500 eV and Γ. They were interpolated to 4×4×4 wavevectors, with the long-ranged forces of the Born charges. A mode's diffusivity sums its couplings to the others by the heat flux, and we gave that sum's delta function a Gaussian's standard deviation of 1.8 meV, which is four spacings of the lower half of the modes. The modes have Bose–Einstein statistics, and the structure is frozen at every temperature. Anharmonicity, the long free paths of sound waves, any electrons' heat and a film's interfaces are left out.", "known_error": "It usually reads low, and it failed its check on films. For about 55 bulk oxide glasses at room temperature, it gave a median 0.8 of the measured value, and 0.65 to 1.1 for eight in ten. About a quarter of those were measured as diffusivities, which we multiplied by our own heat capacities. For 19 oxide and nitride films the median was 0.8 too, but that range was 0.5 to 1.6, and it predicted the changes between one laboratory's films no better than assuming none. In–Zn and In–Ga–Zn oxides read 0.45 to 0.75, and no oxide of Hf or Zr could be checked. Other temperatures are nearly unchecked, and the cold values can be much lower still, as Si₃N₄'s was at 100 K.", "at_300_k_w_per_m_k": 0.808, "along_x_y_and_z_at_300_k_w_per_m_k": [0.831, 0.847, 0.747], "by_temperature_w_per_m_k": {"100 K": 0.374, "150 K": 0.534, "200 K": 0.652, "250 K": 0.741, "300 K": 0.808, "400 K": 0.904, "500 K": 0.966, "600 K": 1.01}}, "dielectric_response": {"method": "Perturbation theory in r²SCAN+rVV10 by our DFT code, on a shifted 2×2×2 mesh, with the ions' part from the harmonic modes at Γ. One soft mode can dominate that part in a cell.", "known_error": "These weren't themselves checked against measurements. In 356 oxide cells both constants were a median 2% above those of a method in VASP, whose static constant erred by about 25% against measured oxides. That one was 1.6 to 1.8 times too high for five of nine films with much La or Zr, and only 0.4 to 0.6 of the four highest measured constants, those of Nb₂O₅, SrTa₂O₆, LaLuO₃ and a bismuth borate.", "electronic_dielectric_constant": 2.42, "static_dielectric_constant": 5.21, "mean_born_charges_e": {"Al": 2.77, "B": 2.2, "O": -1.63}}, "run_times": ["r²SCAN+rVV10 relaxation, perturbation theory with a field and Allen–Feldman sums in our DFT code (100 atoms): 446 s on 16 vCPUs (AMD EPYC)."]}